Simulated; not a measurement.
{"formula": "EuZnAsF", "space_group": "P4/nmm", "property": "magnetic ordering temperature, exchange couplings and magnons", "method": {"name": "r²SCAN+U (U = 5.4 eV on Eu) linear response, with a classical Monte Carlo", "program": "The DFT code and UppASD 6.0.2", "known_error": "It gave 0.5 to 2.9 times the measured one, and came within a quarter for none."}, "notes": ["These values belong to the calculated collinear order, which may well not be the real one, and another order would have others.", "The spins are turned slightly, with all the electrons free to relax, and the energy is mapped on E = −Σ J e·e over pairs of unit vectors, so a positive J favours parallel spins.", "The model leaves out anisotropy, which can hold a collinear order against a small gain.", "The Curie–Weiss temperature is much rougher than an ordering temperature, and can have the wrong sign where couplings compete.", "A coupling's neighbours are the number of such pairs that an atom of its first site has, on average.", "With the same couplings, quantum spins S would have mean-field and Curie–Weiss temperatures (S + 1)/S times as large as these classical ones.", "The model leaves out the spins' dipolar energy, which matters where they order at a few kelvin.", "With a U the couplings and magnons may still be too strong. Classical spins order too low, which can hide that in the temperature.", "The remaining notes are on the crystal's structure and ground state.", "r²SCAN can make the volume of a compound of divalent Eu 5% too small.", "r²SCAN puts europium's filled 4f states too high, so the real gap may be much wider than r²SCAN's.", "r²SCAN can choose the wrong magnetic order, or give one to a crystal that really has none."], "caution": "Some of these results are doubtful; see the notes after them.", "values": {"neel_temperature_K": null, "mean_field_temperature_K": null, "curie_weiss_temperature_K": -1.9, "model_keeps_the_order": false, "magnon_bandwidth_meV": null, "mean_spins_with_what_they_induce_μB": {"Eu": 7.0}, "chief_couplings": [{"pair": "Eu–Eu", "distance_Å": 4.07, "neighbours": 4, "spins": "opposed", "J_meV": -0.16}, {"pair": "Eu–Eu", "distance_Å": 4.07, "neighbours": 4, "spins": "half opposed", "J_meV": -0.05}, {"pair": "Eu–Eu", "distance_Å": 5.76, "neighbours": 4, "spins": "parallel", "J_meV": 0.08}, {"pair": "Eu–Eu", "distance_Å": 6.75, "neighbours": 4, "spins": "half opposed", "J_meV": -0.02}, {"pair": "Eu–Eu", "distance_Å": 8.14, "neighbours": 4, "spins": "parallel", "J_meV": 0.01}, {"pair": "Eu–Eu", "distance_Å": 8.87, "neighbours": 8, "spins": "half opposed", "J_meV": 0.05}, {"pair": "Eu–Eu", "distance_Å": 10.58, "neighbours": 4, "spins": "half opposed", "J_meV": -0.13}]}, "structure": {"origin_choice": 2, "cell": {"a": 4.072, "c": 8.969}, "sites": [["Eu", "2c", 0.25, 0.25, 0.3402], ["Zn", "2a", 0.75, 0.25, 0], ["As", "2c", 0.25, 0.25, 0.8275], ["F", "2b", 0.75, 0.25, 0.5]], "relaxed_in": "r²SCAN", "starting_structure": "a calculated one from the Open Quantum Materials Database"}, "ground_state": {"method": "r²SCAN", "program": "dft", "energy_above_hull_meV_per_atom": 0, "magnetic_order": "antiferromagnetic"}, "notes_on_the_results": {"notes": ["Europium's couplings are weak, so they can be sensitive to the PAW data, to the U, and to the orbitals on which that acts, which here are orthogonalised pseudo-atomic ones.", "In this calculation it is an insulator.", "All of one atom's couplings add up to: Eu +1.02 meV. In such a sum each counts as positive where it favours this order. The model fades them out between 7 and 14 Å, and each sum is of the faded ones, though the chief couplings are given whole. In the model, parallel spins lie 0.75 meV per spin above this order, with the structure held.", "Cooled in UppASD, the model ends in a spiral or canted state, 0.01 meV per spin below this order. That gain is 1.0% of the cooled state's energy. In that state the Eu–Eu pairs at 5.76 Å that are parallel in this order have a mean cosine of +0.81, and the Eu–Eu pairs at 10.58 Å that are parallel in this order have a mean cosine of +0.22.", "In a classical Monte Carlo (UppASD) the cooled state orders at 1.4 K, against 4.0 K in mean field. Since that state isn't the collinear order that was calculated, neither of its temperatures is given as a value. In one direction its order has next to no stiffness, since its layers or chains are hardly coupled or since couplings cancel, and a lone layer or chain of such spins never quite orders. So the Monte Carlo's figure is only an estimate: the temperature at which the order spreads across the finite sample that was simulated, or across one of its layers. Whether and where the real crystal orders would depend on its anisotropy and on quantum fluctuations, which are left out.", "The response is on a k-mesh of 64 points, with a smearing of 0.05 eV.", "The remaining notes are on the crystal's structure and ground state.", "Going by its formulas, the lowest mixture of competing phases holds more trivalent Eu than the crystal does. r²SCAN binds that ion too weakly, and so puts the crystal too low against that mixture."]}, "run_times": {"this_property": ["r²SCAN+U single point (16 atoms, 75 k-points, spin-polarised, light settings): 29 s on 4 vCPUs (AMD EPYC).", "r²SCAN+U single point with exchange couplings (16 atoms, 64 k-points, spin-polarised): 21 min on 16 vCPUs (Intel Xeon).", "UppASD, classical Heisenberg Monte Carlo temperature scan with the model's ground state (4 spins and 308 couplings per cell, supercells of some thousands of spins): 7.4 min on 2 vCPUs (AMD EPYC).", "Together these used 5.9 vCPU-hours."]}}